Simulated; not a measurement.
{"formula": "MgVI6", "space_group": "R-3m", "property": "Bader charges", "method": {"name": "r²SCAN+U+rVV10 (U = 1 eV on V), with Bader's analysis of the density", "program": "our DFT code", "known_error": "In our tests on over 100 crystals, our DFT code's and VASP's mean charges of an element differed by 0.01 e in the median, and by about 0.3 e at most, in perchlorates, where our DFT code's match a calculation with all the electrons."}, "notes": ["A Bader charge is not an oxidation state: in a salt it's usually smaller, and in an alloy it also counts how the atoms share the space.", "Our own script averages the atoms' charges, and gives any maximum of the density on a bond between two like atoms of a non-metal or metalloid to those atoms.", "The values leave out spin–orbit coupling.", "The remaining notes are on the crystal's structure and ground state.", "In our tests on five chlorides and bromides, the gap in r²SCAN with a U was up to 1.5 eV too narrow.", "r²SCAN+U+rVV10 can choose the wrong magnetic order, or give one to a crystal that really has none."], "structure": {"cell": {"a": 14.412, "c": 6.852}, "sites": [["Mg", "3a", 0, 0, 0], ["V", "3b", 0, 0, 0.5], ["I", "18h", 0.0889, 0.9111, 0.2663]], "relaxed_in": "r²SCAN+U+rVV10 (U = 1 eV on V)", "starting_structure": "a calculated one from the Alexandria database"}, "values": {"mean_charges_e": {"Mg": 1.67, "V": 1.5, "I": -0.53}, "mean_basin_volumes_Å3": {"Mg": 6.2, "V": 10.9, "I": 49.0}}, "ground_state": {"method": "r²SCAN+U+rVV10", "program": "our DFT code", "energy_above_hull_meV_per_atom": 207, "magnetic_order": "antiferromagnetic"}, "notes_on_the_results": {"notes": ["The basins leave out 24% of the cell, where the density is under 0.001 electrons per bohr³."]}, "run_times": {"this_property": ["Our DFT code, r²SCAN+U+rVV10 single point with Bader charges (16 atoms, 64 k-points, spin-polarised): 4.3 min on 16 vCPUs (Intel Xeon)."]}}